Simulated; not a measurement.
{"title": "Later ligand exchange, on amorphous InGaZnO₄ with 6.9 OH per nm²: first SiHCl₃ binds at O–H and loses Cl as HCl; and in this step the grafted group loses Cl as HCl to another O–H", "sort": "later ligand exchange", "process": "Steps of this sort occur in a precursor's half-cycle of atomic layer deposition. These molecules and this surface are one of many combinations that were calculated for comparison, and need not be a working process.", "equation": "O–H* + O–SiHCl₂* → (O)₂SiHCl* + HCl", "notation": "A star marks what is bound to the surface. The atoms before a grafted atom count the surface's hydrogens that its ligands have taken, and it may be bonded to more.", "surface": "amorphous InGaZnO₄ with 6.9 OH per nm², carrying the product of O–H* + SiHCl₃ → O–SiHCl₂* + HCl. Its Si atom is bonded to one O of the face's own", "molecules": ["SiHCl₃, trichlorosilane (TCS)", "HCl, hydrogen chloride"], "series": [{"series": "on several surfaces: first SiHCl₃ binds at X–H and loses Cl as HCl; and in this step the grafted group loses Cl as HCl to another X–H", "what_changes": "the surface", "here": "amorphous InGaZnO₄ with 6.9 OH per nm²"}, {"series": "on amorphous InGaZnO₄ with 6.9 OH per nm²: first SiHL₃ binds at O–H and loses L as HL; and in this step the grafted group loses L as HL to another O–H", "what_changes": "the ligand L", "here": "Cl"}, {"series": "on amorphous InGaZnO₄ with 6.9 OH per nm²: first a precursor of Si binds at O–H and loses Cl as HCl; and in this step the grafted group loses Cl as HCl to another O–H", "what_changes": "the rest of the precursor", "here": "SiHCl₃"}, {"series": "on amorphous InGaZnO₄ with 6.9 OH per nm²: SiHCl₃ loses one Cl after another, the first as it arrives from the gas", "what_changes": "the number of ligands already lost", "here": 1}], "method": {"slab": "The slab was cut from a glass that the learned potential PET-MAD-S 1.6 quenched from the melt, and that r²SCAN+rVV10 relaxed to zero stress. Its lower part is held, and carries three split water molecules. That potential placed the water, and annealed the slab, and r²SCAN+rVV10 then chose among several forms. This is one patch of 1.2 nm² of one glass, whose sites differ from each other and from other patches'. For this record DFT relaxed all but the 49 held atoms of the slab's 108 (Ga₁₂In₁₂Zn₁₂SiH₁₄O₅₅Cl₂), in a periodic cell of 10.83 by 10.76 Å at 88° (1.16 nm²) that is 27.5 Å high.", "dft": "Plane-wave PAW DFT in our DFT code, with a cutoff of 540 eV (around which the plane waves fade out), the Γ point alone, Gaussian smearing of 0.01 eV and a dipole correction. Each gas is one molecule in a box, at the same cutoff. Structures were converged on r²SCAN+rVV10's own forces, to 0.03 eV/Å unless a doubt says otherwise, by our optimiser, in which a learned potential only chooses the next point. Each energy is then a single point with a search for lower electronic states, magnetic ones included. The values in HSE06-D3(BJ), rev-vdW-DF2, RPBE and ωB97M-V are such single points on r²SCAN+rVV10's structures, and not those methods' own minima or saddles. RPBE has no dispersion term, so can put a state that dispersion binds, as it does a large adsorbed molecule, far too high.", "search": "Paths were searched with the potential PET-MAD (PET-MAD-S 1.6, learned from r²SCAN without spin), with D3(BJ) added. From 22 choices of reacting atoms it relaxed 224 poses with the bonds half made, tried to climb from 38 of them to saddles, and drove the bonds from 20 other starts, and found 24 paths, repeats included. The choices were of these sorts: at an OH bonded to one Ga, with that group's own hydrogen; at an OH bonded to one Ga and one In, with that group's own hydrogen; at an OH bonded to two Zn, with that group's own hydrogen; at an OH bonded to two Zn, with the proton of a neighbour, an OH bonded to one Ga; at an OH bonded to one Ga and one In, with the proton of a neighbour, an OH bonded to one Ga and one In; at an OH bonded to one Ga, with the proton of a neighbour, an OH bonded to two Zn; at an O atom bonded to two Ga and one Zn, with the proton of a neighbour, an OH bonded to one Ga; at an O atom bonded to three Ga, with the proton of a neighbour, an OH bonded to one Ga and one In. A second learned potential made 176 further searches for saddles. 8 of the lowest paths were then tried in DFT. The record gives one that runs downhill from the gas if there is one, and otherwise the lowest, preferring those without side reactions. Each saddle has a negative curvature in DFT, and was followed down on both sides. A lower path, or another reaction altogether, may exist.", "zero_point_terms": "They are harmonic, from the vibrations of 8 atoms at and around the reacting bonds, with all the others held. Each is for r²SCAN+rVV10's own states, and needn't suit a method whose value is between others.", "warnings": "The optimiser's points go through the program's interface for dynamics, which can warn of a trajectory's energy whenever the search jumps to an unrelated structure. A real change of electronic state at a given structure shows against its single point, and is then listed as a doubt."}, "known_errors": ["This sort of step missed our check against measurements. Against 4 measured apparent activation energies, of silanes with silica's OH and of water with Al–CH₃, with zero-point terms added, r²SCAN+rVV10 was off by 0.27 eV on average (31% of their mean size), and too low in 2. On the same structures the error was 0.26 eV (30%) in HSE06-D3(BJ), 0.28 eV (33%) in rev-vdW-DF2, 0.48 eV (56%) in RPBE. Of 5 differences over 0.3 eV between those cases, r²SCAN+rVV10 had the right sign in 3, and was off by 0.45 eV (55%) on average. One reference was measured in supercritical CO₂, and one is our slope through two measured rates. No barrier of a metal precursor, or on a nitride, was checked. As a rough test of energies, one molecule's ligand exchanges in r²SCAN+rVV10 released this share of a whole cycle's measured heat, which includes the film's condensation: 72% for Al₂O₃.", "In 97 random steps of this kind, searched with one potential, a second search with twice the tries found a path more than 0.1 eV lower, or one with no barrier, in 16, where barriers averaged 0.9 eV. Three slower ones hadn't ended, and neither search can find a mechanism that wasn't among its routes.", "On our structures, mostly of non-metals, VASP's single points repeated 133 of r²SCAN+rVV10's barriers to 0.008 eV on average (1% of their mean size), and 159 reaction energies to 0.012 eV (1%). A finer k-mesh moved such values by under 0.01 eV on average (under 1%), and by 0.17 eV at most.", "Energies are electronic ones, extrapolated to no smearing, with no zero-point, thermal or entropy terms and no spin–orbit coupling. They hold for this slab and coverage, and the slab's size wasn't varied for this case."], "doubts": ["Some of these results are doubtful; see the notes after them."], "reacting_bonds": {"site_and_mechanism": "at an OH bonded to one Ga, with that group's own hydrogen", "bonds_to_form": ["H98–Cl108", "Si105–O97"], "bonds_to_break": ["O97–H98", "Si105–Cl108"]}, "outcome": "One saddle was found on the path.", "values": [{"quantity": "barrier", "definition": "The energy of the saddle less that of the surface before the step. The path itself starts 0.08 eV above the latter, and no barrier between those two was calculated.", "eV": {"r²SCAN+rVV10": 0.57, "HSE06-D3(BJ)": 0.62, "rev-vdW-DF2": 0.63, "RPBE": 0.81, "ωB97M-V": 0.61}, "agreement": "The slab's 4 methods with dispersion span 0.06 eV, or 11% of r²SCAN+rVV10's value.", "zero_point_term_to_add_eV": {"r²SCAN+rVV10": 0.02}}, {"quantity": "reverse barrier", "definition": "The energy of the saddle less that of the path's end.", "eV": {"r²SCAN+rVV10": 0.82, "HSE06-D3(BJ)": 0.85, "rev-vdW-DF2": 0.83, "RPBE": 0.86, "ωB97M-V": 0.77}, "agreement": "The slab's 4 methods with dispersion span 0.08 eV, or 10% of r²SCAN+rVV10's value.", "zero_point_term_to_add_eV": {"r²SCAN+rVV10": 0.08}}, {"quantity": "reaction energy", "definition": "The energy of the products apart less that of the surface before the step. It's negative where the step releases energy. The surface after was relaxed from this path's end, and may not be in its lowest form.", "eV": {"r²SCAN+rVV10": 0.23, "HSE06-D3(BJ)": 0.25, "rev-vdW-DF2": 0.24, "RPBE": 0.04, "ωB97M-V": 0.24}, "agreement": "The slab's 4 methods with dispersion agree on the sign, and span 0.02 eV, or 9% of r²SCAN+rVV10's value. RPBE, without dispersion, has the same sign as r²SCAN+rVV10.", "zero_point_term_to_add_eV": {"r²SCAN+rVV10": -0.11}}, {"quantity": "reaction energy before anything leaves", "definition": "The energy of the path's end less that of the surface before the step.", "eV": {"r²SCAN+rVV10": -0.25, "HSE06-D3(BJ)": -0.23, "rev-vdW-DF2": -0.2, "RPBE": -0.05, "ωB97M-V": -0.16}, "agreement": "The slab's 4 methods with dispersion agree on the sign, and span 0.09 eV, or 36% of r²SCAN+rVV10's value. RPBE, without dispersion, has the same sign as r²SCAN+rVV10.", "zero_point_term_to_add_eV": {"r²SCAN+rVV10": -0.06}}, {"quantity": "desorption energy of what leaves", "definition": "The energy of the products apart less that of the path's end. It includes the surface's relaxation afterwards, and no barrier to it was searched for.", "eV": {"r²SCAN+rVV10": 0.48, "HSE06-D3(BJ)": 0.48, "rev-vdW-DF2": 0.44, "RPBE": 0.1, "ωB97M-V": 0.4}, "agreement": "The slab's 4 methods with dispersion agree on the sign, and span 0.08 eV, or 17% of r²SCAN+rVV10's value. RPBE, without dispersion, has the same sign as r²SCAN+rVV10.", "zero_point_term_to_add_eV": {"r²SCAN+rVV10": -0.05}}], "rate_constants": {"about": "log₁₀ of rates in s⁻¹ over one saddle at one site, by harmonic transition-state theory. Each takes its method's energies, and r²SCAN+rVV10's quantum vibrations of the atoms that the zero-point terms cover, with those under 50 cm⁻¹ raised to that. The spread is that of the methods with dispersion. It isn't the whole error, since tunnelling, other paths, anharmonic motion and the other atoms' entropy are left out. None is given where a barrier is too low for the theory, or from a molecule that the method binds by under 3kT. They haven't been checked against measurements, and aren't rates of growth or etching.", "tables": [{"of": "From the surface before the step over the saddle.", "rates": [{"celsius": 100, "log10_per_second": {"r²SCAN+rVV10": 3.8, "HSE06-D3(BJ)": 3.2, "rev-vdW-DF2": 3.1, "RPBE": 0.6, "ωB97M-V": 3.3}, "spread_in_decades": 0.7}, {"celsius": 200, "log10_per_second": {"r²SCAN+rVV10": 5.5, "HSE06-D3(BJ)": 5.0, "rev-vdW-DF2": 4.9, "RPBE": 3.0, "ωB97M-V": 5.1}, "spread_in_decades": 0.6}, {"celsius": 300, "log10_per_second": {"r²SCAN+rVV10": 6.5, "HSE06-D3(BJ)": 6.1, "rev-vdW-DF2": 6.1, "RPBE": 4.5, "ωB97M-V": 6.2}, "spread_in_decades": 0.4}, {"celsius": 400, "log10_per_second": {"r²SCAN+rVV10": 7.3, "HSE06-D3(BJ)": 7.0, "rev-vdW-DF2": 6.9, "RPBE": 5.5, "ωB97M-V": 7.0}, "spread_in_decades": 0.4}]}, {"of": "Backwards from the path's end over the saddle. The molecule can desorb instead, so this doesn't rank gases by how readily they react.", "rates": [{"celsius": 100, "log10_per_second": {"r²SCAN+rVV10": 0.1, "HSE06-D3(BJ)": -0.2, "rev-vdW-DF2": 0.1, "RPBE": null, "ωB97M-V": 0.9}, "spread_in_decades": 1.1}, {"celsius": 200, "log10_per_second": {"r²SCAN+rVV10": 2.7, "HSE06-D3(BJ)": 2.4, "rev-vdW-DF2": 2.7, "RPBE": null, "ωB97M-V": 3.3}, "spread_in_decades": 0.9}, {"celsius": 300, "log10_per_second": {"r²SCAN+rVV10": 4.4, "HSE06-D3(BJ)": 4.2, "rev-vdW-DF2": 4.4, "RPBE": null, "ωB97M-V": 4.9}, "spread_in_decades": 0.7}, {"celsius": 400, "log10_per_second": {"r²SCAN+rVV10": 5.6, "HSE06-D3(BJ)": 5.4, "rev-vdW-DF2": 5.6, "RPBE": null, "ωB97M-V": 6.0}, "spread_in_decades": 0.6}]}]}, "notes": ["O97–H98 and Si105–Cl108 parted between intermediate 1 and the path's end, along a rough scan that rose by 0.01 eV at most and stayed below the highest saddle.", "Where two minima follow each other on the path, the saddle between them wasn't located. They can differ in conformation or in bonding.", "A separate search over sites and conformers found no product of this equation alone that lies more than 0.05 eV below this path's."], "states": {"about": "All of these are r²SCAN+rVV10's, unless a key names another method. An atom's number is its place in the cell, and a bonded neighbour is any atom within about 1.3 times the sum of the covalent radii, which at a saddle can be a mere contact. Energies count from the surface before the step, with any arriving gas far away. An imaginary wavenumber is from DFT's curvature along a direction that the optimiser's model gave, so its size is a lower limit. Stiff vibrations are the harmonic ones above 1300 cm⁻¹, of the atoms around the reacting bonds alone. A slab's gap and edges are those of the whole thin slab at its k-points, surface states and underside included, so they aren't the material's own. Where a molecule has no bound empty level, its LUMO is a state of its box. The dipole is the whole cell's, and is positive where its positive end is on top.", "in_order": [{"state": "the surface before the step", "is": "a minimum", "energy_eV": 0.0, "lengths_Å": {"H98–Cl108": 4.34, "Si105–O97": 3.62, "O97–H98": 0.96, "Si105–Cl108": 2.07}, "stiff_vibrations_per_cm": [2305, 3831], "bonded_neighbours_Å": {"O97": "H98 0.96, Ga83 1.82", "H98": "O97 0.96", "Si105": "H106 1.47, O66 1.59, Cl107 2.06, Cl108 2.07", "Cl108": "Si105 2.07"}, "bader_charges_e": {"O97": -1.24, "H98": 0.57, "Si105": 3.06, "Cl108": -0.79}, "gap_eV": {"r²SCAN+rVV10": 1.86, "HSE06-D3(BJ)": 3.0}, "band_edges_from_the_vacuum_eV": {"r²SCAN+rVV10": {"highest_filled": -5.89, "lowest_empty": -4.03}, "HSE06-D3(BJ)": {"highest_filled": -6.71, "lowest_empty": -3.7}}, "dipole_e_Å": -0.38}, {"state": "the path's start", "is": "a minimum", "energy_eV": 0.08, "lengths_Å": {"H98–Cl108": 3.99, "Si105–O97": 4.03, "O97–H98": 0.96, "Si105–Cl108": 2.04}}, {"state": "the saddle", "is": "a saddle", "energy_eV": 0.57, "lengths_Å": {"H98–Cl108": 2.31, "Si105–O97": 2.05, "O97–H98": 0.96, "Si105–Cl108": 2.13}, "angles_deg": {"O97–H98–Cl108": 103, "Si105–Cl108–H98": 68, "H98–O97–Si105": 107, "Cl108–Si105–O97": 81}, "imaginary_wavenumber_per_cm": 37, "stiff_vibrations_per_cm": [2166, 3756], "bonded_neighbours_Å": {"O97": "H98 0.96, Ga83 1.88, Si105 2.05", "H98": "O97 0.96", "Si105": "H106 1.48, O66 1.61, O97 2.05, Cl108 2.13, Cl107 2.16", "Cl108": "Si105 2.13"}, "bader_charges_e": {"O97": -1.34, "H98": 0.61, "Si105": 3.07, "Cl108": -0.78}, "gap_eV": {"r²SCAN+rVV10": 1.88, "HSE06-D3(BJ)": 3.03}, "dipole_e_Å": -0.63}, {"state": "intermediate 1", "is": "a minimum", "energy_eV": 0.19, "lengths_Å": {"H98–Cl108": 2.21, "Si105–O97": 1.77, "O97–H98": 0.98, "Si105–Cl108": 2.31}}, {"state": "the path's end", "is": "a minimum", "energy_eV": -0.25, "lengths_Å": {"H98–Cl108": 1.34, "Si105–O97": 1.63, "O97–H98": 1.61, "Si105–Cl108": 3.86}, "stiff_vibrations_per_cm": [2132, 2296], "bonded_neighbours_Å": {"O97": "Si105 1.63, Ga83 1.86", "H98": "Cl108 1.34", "Si105": "H106 1.47, O66 1.60, O97 1.63, Cl107 2.10", "Cl108": "H98 1.34"}, "bader_charges_e": {"O97": -1.51, "H98": 0.42, "Si105": 3.13, "Cl108": -0.47}, "gap_eV": {"r²SCAN+rVV10": 1.87, "HSE06-D3(BJ)": 3.02}, "dipole_e_Å": -0.62}, {"state": "the surface after the step", "is": "a minimum", "lengths_Å": {"Si105–O97": 1.61}, "stiff_vibrations_per_cm": [2279], "bonded_neighbours_Å": {"O97": "Si105 1.61, Ga83 1.83", "Si105": "H106 1.47, O66 1.61, O97 1.61, Cl107 2.12"}, "bader_charges_e": {"O97": -1.53, "Si105": 3.13}, "gap_eV": {"r²SCAN+rVV10": 1.91, "HSE06-D3(BJ)": 3.06}, "band_edges_from_the_vacuum_eV": {"r²SCAN+rVV10": {"highest_filled": -5.99, "lowest_empty": -4.08}, "HSE06-D3(BJ)": {"highest_filled": -6.8, "lowest_empty": -3.75}}, "dipole_e_Å": -0.41}, {"state": "the leaving gas", "is": "a molecule of HCl", "lengths_Å": {"H98–Cl108": 1.28}, "stiff_vibrations_per_cm": [2971], "bonded_neighbours_Å": {"H98": "Cl108 1.28", "Cl108": "H98 1.28"}, "bader_charges_e": {"H98": 0.29, "Cl108": -0.29}, "homo_lumo_gap_eV": {"r²SCAN+rVV10": 7.77, "HSE06-D3(BJ)": 8.29}}]}, "structures": {"about": "Positions in Å of the reacting groups and the atoms that hold them, with the vacuum along +z. The slab is periodic in its plane, so two bonded atoms may be printed a cell apart. The minima and saddles are r²SCAN+rVV10's.", "the path's start": "O66 7.50 5.69 17.96; Ga83 6.90 9.23 15.64; O97 5.57 9.50 16.84; H98 5.54 10.40 17.17; Si105 5.95 5.76 18.30; H106 5.44 4.49 18.85; Cl107 4.87 6.11 16.56; Cl108 5.49 7.25 19.62", "the saddle": "O66 7.40 6.47 17.92; Ga83 7.05 9.08 15.54; O97 6.10 8.64 17.10; H98 5.98 9.32 17.76; Si105 5.84 6.84 18.05; H106 5.29 5.67 18.76; Cl107 4.78 6.30 16.24; Cl108 5.17 8.16 19.59", "the path's end": "O66 7.29 6.36 17.76; Ga83 7.05 9.11 15.55; O97 6.18 8.78 17.16; H98 6.69 9.87 18.22; Si105 6.00 7.30 17.84; H106 5.50 7.46 19.21; Cl107 4.48 6.31 16.78; Cl108 7.30 10.73 19.07"}, "notes_on_the_results": {"doubts": ["The step draws O66 and O97, which are to hold Si105, from 4.0 to 2.7 Å apart. Its energies include any strain of that, and may be far lower at a closer pair."]}, "run_times": ["search for the lowest product with the learned potential PET-MAD and D3(BJ), 2 runs (108 to 110 atoms): 364 to 621 s each on 16 vCPUs (AMD EPYC, Intel Xeon).", "first guesses at the step's saddles with the learned potential PET-MAD and D3(BJ), 2 runs (108 to 110 atoms): 585 to 680 s each on 16 vCPUs (AMD EPYC).", "relaxations with a learned potential, and not DFT, 2 runs (106 to 108 atoms): 19 to 40 s each on one shared H100.", "checks of the proposed structures with the learned potential PET-MAD and D3(BJ), 3 runs (108 to 110 atoms): 41 to 270 s each on 8 vCPUs (AMD EPYC).", "r²SCAN+rVV10 relaxation in our DFT code, with the learned potential PET-MAD choosing the steps, 11 runs (105 to 108 atoms): 47 to 114 s each on 16 vCPUs (AMD EPYC, Intel Xeon).", "r²SCAN+rVV10 single point in our DFT code, with a search for lower electronic states, 15 runs (105 to 108 atoms): 46 to 244 s each on 16 vCPUs (AMD EPYC, AMD EPYC 9R45, Intel Xeon).", "r²SCAN+rVV10 relaxation of a molecule in our DFT code, with the learned potential PET-MAD choosing the steps, 2 runs (2 to 5 atoms): 19 to 28 s each on 8 vCPUs (AMD EPYC, Intel Xeon).", "r²SCAN+rVV10 single point of a molecule in our DFT code, with a search for lower electronic states, 2 runs (2 to 5 atoms): 19 to 53 s each on 8 vCPUs (AMD EPYC, Intel Xeon).", "search for the step's paths with the learned potential PET-MAD and D3(BJ) (108 atoms): 6,174 s on 16 vCPUs (AMD EPYC).", "searches for saddles and their ends with a learned potential, and not DFT, 3 runs (108 atoms): 40 to 463 s each on one shared H100.", "turning groups about their bonds, with no energies: 2 s on 4 vCPUs (AMD EPYC).", "r²SCAN+rVV10 search for saddles and their ends in our DFT code, with the learned potential PET-MAD choosing the steps (108 atoms): 1,170 s on 16 vCPUs (AMD EPYC).", "rev-vdW-DF2 single point of a molecule in our DFT code, with a search for lower electronic states (2 atoms): 15 s on 8 vCPUs (AMD EPYC).", "RPBE single point of a molecule in our DFT code, with a search for lower electronic states (2 atoms): 9 s on 8 vCPUs (AMD EPYC).", "HSE06-D3(BJ) single point of a molecule in our DFT code, with a search for lower electronic states (2 atoms): 34 s on 8 vCPUs (Intel Xeon).", "ωB97M-V single point of a molecule in our DFT code, with a search for lower electronic states (2 atoms): 98 s on 8 vCPUs (Intel Xeon).", "rev-vdW-DF2 single point in our DFT code, with a search for lower electronic states (108 atoms): 49 s on 16 vCPUs (AMD EPYC).", "RPBE single point in our DFT code, with a search for lower electronic states (108 atoms): 36 s on 16 vCPUs (AMD EPYC).", "HSE06-D3(BJ) single point in our DFT code, with a search for lower electronic states (108 atoms): 22 s on one H100.", "ωB97M-V single point in our DFT code, with a search for lower electronic states (108 atoms): 25 s on one H100.", "rev-vdW-DF2 single points on 3 structures in our DFT code, with a search for lower electronic states (108 atoms): 202 s on 16 vCPUs (Intel Xeon 6975P-C).", "RPBE single points on 3 structures in our DFT code, with a search for lower electronic states (108 atoms): 96 s on 16 vCPUs (AMD EPYC).", "HSE06-D3(BJ) single points on 3 structures in our DFT code, with a search for lower electronic states (108 atoms): 47 s on one H100.", "ωB97M-V single points on 3 structures in our DFT code, with a search for lower electronic states (108 atoms): 92 s on one H100.", "r²SCAN+rVV10 force constants by finite differences in our DFT code, 4 runs (106 to 108 atoms): 383 to 1,147 s each on 16 vCPUs (AMD EPYC, Intel Xeon).", "r²SCAN+rVV10 force constants by finite differences in our DFT code (2 atoms): 76 s on 8 vCPUs (Intel Xeon)."]}